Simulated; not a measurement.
{"formula": "CaGe7N10", "space_group": "Pc", "property": "refractive index and optical absorption", "method": {"name": "r²SCAN by independent particles, moved to HSE06's gap, without excitons, local fields, phonons or spin–orbit coupling", "program": "dft", "known_error": "In our tests on 54 crystals with direct gaps over 1.2 eV, it missed the refractive index measured below the gap by 3% on average, while Abbe numbers were about a quarter too high, and absorption near the edge was often only half the measured."}, "notes": ["The onsets share the error of HSE06's gap. In our tests on 150 semiconductors to which it gave 1 to 4 eV, HSE06 missed the measured gap by 0.3 eV on average, and was up to about 1 eV too narrow in ionic ones.", "The remaining notes are on the crystal's structure and ground state.", "The gap in r²SCAN is typically 20 to 30% too narrow, by our tests."], "values": {"refractive_index_at_long_wavelengths": 2.06, "electronic_permittivity": 4.24, "refractive_index_at_589_nm": 2.11, "refractive_index_at_589_nm_by_polarisation": {"at 33° from c": 2.09, "along b": 2.11, "at 18° from a": 2.12}, "birefringence_at_long_wavelengths": 0.031, "birefringence_at_589_nm": 0.033, "abbe_number": 29, "onset_of_direct_absorption_at_1_per_μm_eV": 3.89, "onset_above_band_gap_eV": 0.22, "onset_of_direct_absorption_at_10_per_μm_eV": 4.99, "direct_absorption_at_589_nm_per_μm": 0, "efficiency_of_an_ideal_solar_cell_0.5_μm_thick_by_direct_absorption_percent": 0.2}, "structure": {"cell": {"a": 7.145, "b": 7.166, "c": 10.172, "beta": 105.13}, "sites": [["Ca", "2a", -0.0035, 0.0147, -0.0012], ["Ge", "2a", 0.0508, 0.3745, 0.8215], ["Ge", "2a", 0.237, 0.3652, 0.141], ["Ge", "2a", 0.3568, 0.0271, 0.8076], ["Ge", "2a", 0.4147, 0.3696, 0.4454], ["Ge", "2a", 0.5533, 0.025, 0.1145], ["Ge", "2a", 0.6032, 0.3764, 0.7502], ["Ge", "2a", 0.7888, 0.3939, 0.0593], ["N", "2a", 0.0149, 0.3718, 0.0003], ["N", "2a", 0.1327, 0.1394, 0.8063], ["N", "2a", 0.1941, 0.4148, 0.3088], ["N", "2a", 0.3264, 0.1256, 0.1525], ["N", "2a", 0.4023, 0.4591, 0.6108], ["N", "2a", 0.4455, 0.1182, 0.4608], ["N", "2a", 0.583, 0.1252, 0.7697], ["N", "2a", 0.6141, 0.4965, 0.9094], ["N", "2a", 0.7607, 0.153, 0.1016], ["N", "2a", 0.8214, 0.4195, 0.6914]], "relaxed_in": "r²SCAN", "starting_structure": "a calculated one from the Alexandria database"}, "ground_state": {"method": "r²SCAN", "program": "dft", "energy_above_hull_meV_per_atom": 75, "magnetic_order": "none"}, "notes_on_the_results": {"notes": ["Every transition is moved up by 0.90 eV, which makes the least direct gap 3.75 eV, as in HSE06. The band gap in HSE06 is 3.66 eV, and without phonons nothing is absorbed between the two.", "The transition across r²SCAN's least direct gap, at Γ, is allowed: its Kane energy 2|p|²/m is 1.47 eV, as a mean over polarisations. That is summed over the 2 transitions within about 0.03 eV of the lowest.", "Some polarisation reaches 1 per μm at 3.77 eV, and at 4.43 eV all of them do, a spread of 0.66 eV. The first polarisation lies at 29° from c and the last along b, 90° apart.", "Up to 11 eV, the mean ε₂, smoothed by 0.1 eV, has a peak of 5.7 at 9.4 eV."]}, "run_times": {"this_property": ["HSE06 single point with band energies (36 atoms, 24 k-points, bands at 5 k-points): 52 s on 32 vCPUs (Intel Xeon).", "r²SCAN single point with independent-particle optics (36 atoms, 36 k-points, 276 bands, k·p interpolation between the k-points): 54 s on 16 vCPUs (AMD EPYC).", "r²SCAN single point with independent-particle optics (36 atoms, 36 k-points, 1 k-point for the optics, 67 empty bands): 25 s on 16 vCPUs (AMD EPYC).", "Together these used 49 vCPU-minutes."]}}